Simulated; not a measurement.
{"formula": "K2UO2(C2O4)(SO4)·3H2O", "space_group": "P-1", "property": "orbital make-up of the electronic states", "method": {"name": "r²SCAN+U (U = 1 eV on uranium), with Löwdin's projections of the states", "program": "dft", "known_error": "We haven't tested it with a U on an f shell, and without a U another choice of orbitals often changes a share by 10 to 60% of itself, and typically moves a centre by 0.1 eV, or by 0.3 for an early metal's d and 0.7 for a metal's p."}, "notes": ["The DFT code projects the states on free atoms' orbitals, made orthogonal by Löwdin's method, and our own script averages over energy, so counts and shares are approximate.", "A shell's centre is the mean energy of the middle 80% of its filled states, over all its element's atoms, and its marks are the means around their 10% and 90% points. Its count includes its share of the bonds, so a formally empty shell has one too.", "Energies are from the valence-band top, and states are counted down to −12 eV, or −17 for K 3p. A shell may have gaps between its marks, so its centre is a mean and needn't be a level. Weight in a distant band can pull a mark far out, and the centre too.", "The U lowers the filled states of the shell that it acts on and raises the empty ones, so these figures depend on its size.", "In reality the 5f states of U are much changed by spin–orbit coupling and by correlation, which are left out, so their figures are only a rough guide.", "The shares of the highest filled and the lowest empty state are means over any states that are degenerate with them. Those within 0.3 eV can differ, since a flatter band nearby can outweigh that state.", "The rest of the states lies in shells that aren't named, such as most elements' outer s, or in no orbital, as between the atoms. Most metals' empty p shells aren't projected on, so their neighbours' counts and shares take in part of that weight.", "The d shell of U is wide enough to take in part of the neighbours' states, so its weight in the filled states can be too high.", "The remaining notes are on the crystal's structure and ground state.", "In our tests on UO₂, CeO₂ and CeF₃, the gap in r²SCAN+U was about 1 to 3 eV too narrow (against the measured gaps in Chen and Kaltsoyannis, J. Phys. Chem. C 126, 11426, 2022; Lukens et al., Chemical Science, 2023; and Itoh et al., Journal of Luminescence, 2009).", "With spin–orbit coupling a gap in r²SCAN+U is usually too narrow, so it needn't be nearer the real one than the gap without."], "caution": "Some of these results are doubtful; see the notes after them.", "structure": {"cell": {"a": 5.767, "b": 9.521, "c": 11.844, "alpha": 89.15, "beta": 85.33, "gamma": 82.14}, "sites": [["K", "2i", 0.2067, 0.3519, 0.0729], ["K", "2i", 0.2455, 0.9845, 0.8577], ["U", "2i", 0.2268, 0.7663, 0.3976], ["H", "2i", -0.0152, 0.2323, 0.3079], ["H", "2i", 0.1653, 0.4462, 0.7755], ["H", "2i", 0.1878, 0.1125, 0.2829], ["H", "2i", 0.3483, 0.643, 0.7977], ["H", "2i", 0.372, 0.4388, 0.8529], ["H", "2i", 0.5528, 0.2633, 0.2973], ["C", "2i", 0.0305, 0.5179, 0.5597], ["C", "2i", 0.5003, 0.9601, 0.5566], ["S", "2i", 0.2667, 0.7696, 0.094], ["O", "2i", 0.0292, 0.562, 0.3614], ["O", "2i", 0.0472, 0.13, 0.5636], ["O", "2i", 0.0567, 0.1671, 0.2492], ["O", "2i", 0.0731, 0.8081, 0.0219], ["O", "2i", 0.1341, 0.6245, 0.5679], ["O", "2i", 0.1661, 0.8136, 0.2146], ["O", "2i", 0.212, 0.4851, 0.8439], ["O", "2i", 0.3452, 0.6161, 0.0949], ["O", "2i", 0.4134, 0.8466, 0.5611], ["O", "2i", 0.4116, 0.9849, 0.3641], ["O", "2i", 0.4523, 0.715, 0.7826], ["O", "2i", 0.463, 0.849, 0.0632], ["O", "2i", 0.5013, 0.3396, 0.6387]], "relaxed_in": "r²SCAN+U (U = 1 eV on uranium)", "starting_structure": "a measured one from the Crystallography Open Database"}, "values": {"filled_shells": {"K 3p": {"electrons_per_atom": 6.0, "centre_eV": -10.77, "lower_mark_eV": -10.9, "upper_mark_eV": -10.6}, "U 6d": {"electrons_per_atom": 1.7, "centre_eV": -4.09, "lower_mark_eV": -7.6, "upper_mark_eV": -2.4}, "U 5f": {"electrons_per_atom": 2.6, "centre_eV": -2.29, "lower_mark_eV": -4.5, "upper_mark_eV": -1.2}, "H 1s": {"electrons_per_atom": 0.4, "centre_eV": -6.55, "lower_mark_eV": -7.5, "upper_mark_eV": -3.5}, "C 2p": {"electrons_per_atom": 1.8, "centre_eV": -6.94, "lower_mark_eV": -11.2, "upper_mark_eV": -3.3}, "S 3p": {"electrons_per_atom": 1.2, "centre_eV": -5.72, "lower_mark_eV": -6.7, "upper_mark_eV": -3.8}, "O 2p": {"electrons_per_atom": 4.8, "centre_eV": -3.17, "lower_mark_eV": -7.0, "upper_mark_eV": -0.7}}, "shares_within_0.3_eV_of_the_valence_band_top_percent": {"O 2p": 99, "the rest": 1}, "shares_within_0.3_eV_of_the_conduction_band_bottom_percent": {"U 5f": 95, "O 2p": 3, "U 6d": 1, "the rest": 1}, "shares_of_the_highest_filled_state_percent": {"O 2p": 99, "the rest": 1}, "shares_of_the_lowest_empty_state_percent": {"U 5f": 98, "C 2p": 1, "O 2p": 1}}, "ground_state": {"method": "r²SCAN+U", "program": "dft", "energy_above_hull_meV_per_atom": 33, "magnetic_order": "none"}, "notes_on_the_results": {"notes": ["What a shell has below the lowest energy that is counted, as in the 2s bands of N, O and F, is left out, so its count can be short. That limit may run through a band here, so the marks and centres of C 2p may depend on it.", "The highest energy at which K 3p holds most of the states is −10.58 eV, and the next band begins 1.85 eV above that."]}, "run_times": {"this_property": ["r²SCAN+U single point with density of states (50 atoms, 45 k-points, 300-point k-mesh for the density of states): 8.1 min on 16 vCPUs (Intel Xeon)."]}}